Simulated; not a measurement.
{"formula": "W", "space_group": "Im-3m", "property": "the elastic constants, and the bulk, shear and Young's moduli", "method": {"name": "small strains, starting from the crystal as relaxed in vdW-DF2", "program": "VASP 6.6.1", "run_in": "vdW-DF2", "as_run": ["VASP strained the relaxed crystal, in vdW-DF2."], "in_general": "The cell is strained slightly along each independent direction, its atoms are relaxed, and the elastic constants are read from the stresses, in the ground state's own method and magnetic order. The moduli are Hill's means for a dense polycrystal at 0 K. They say how a perfect crystal gives at first, and nothing of when it yields or breaks. Our DFT code, VASP or ABINIT gives the forces and stresses, and our own scripts fit the constants to them. Outside our DFT code they also relax the atoms, and they correct VASP's stress for its cutoff."}, "notes": ["VASP strained the relaxed crystal, in vdW-DF2."], "values": {"bulk_modulus_in_GPa": 270, "shear_modulus_in_GPa": 131, "Young's_modulus_in_GPa": 337}, "structure": {"cell": {"a": 3.241}, "sites": [["W", "2a", 0, 0, 0]], "relaxed_in": "vdW-DF2", "starting_structure": "a measured one from the Crystallography Open Database"}, "notes_on_the_results": {"notes": ["Elastic constants in GPa (atoms relaxed under strains of about 2%): C₁₁ = 453, C₁₂ = 178, C₄₄ = 126.", "A polycrystal, by Hill's mean: bulk modulus 270 GPa, shear modulus 131 GPa, Young's modulus 337 GPa, Poisson's ratio 0.29."]}, "run_times": {"this_calculation": ["The learned potential PET-OMat, finite-difference Hessian to precondition DFT's relaxation, 2 runs (1 atom): 1 s each on 4 vCPUs (AMD EPYC).", "VASP, vdW-DF2 relaxation in a fixed cell for the elastic constants, 2 runs (1 atom, 29×29×29 k-mesh, 1 step): 57 to 67 s each on 16 vCPUs (AMD EPYC).", "Together these used 33 vCPU-minutes."]}}